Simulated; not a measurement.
{"formula": "Pt2Te", "space_group": "P6_3/mmc", "property": "Bader charges", "method": {"name": "r²SCAN, with Bader's analysis of the density", "program": "our DFT code", "known_error": "In our tests on over 100 crystals, our DFT code's and VASP's mean charges of an element differed by 0.01 e in the median, and by about 0.3 e at most, in perchlorates, where our DFT code's match a calculation with all the electrons."}, "notes": ["A Bader charge is not an oxidation state: in a salt it's usually smaller, and in an alloy it also counts how the atoms share the space.", "Our own script averages the atoms' charges, and gives any maximum of the density on a bond between two like atoms of a non-metal or metalloid to those atoms.", "Electrons between the atoms, as in an electride, count as an atom's unless the density has a maximum there.", "The values leave out spin–orbit coupling."], "structure": {"cell": {"a": 3.91, "c": 8.866}, "sites": [["Pt", "4f", "1/3", "2/3", 0.0841], ["Te", "2b", 0, 0, 0.25]], "relaxed_in": "r²SCAN", "starting_structure": "a calculated one from the Alexandria database"}, "values": {"mean_charges_e": {"Pt": -0.27, "Te": 0.55}, "mean_basin_volumes_Å3": {"Pt": 19.2, "Te": 20.3}}, "ground_state": {"method": "r²SCAN", "program": "our DFT code", "energy_above_hull_meV_per_atom": 65, "magnetic_order": "none"}, "run_times": {"this_property": ["Our DFT code, r²SCAN single point with Bader charges (6 atoms, 1,014 k-points): 15 s on 4 vCPUs (AMD EPYC)."]}}